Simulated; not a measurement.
{"formula": "Mg2CdO3", "space_group": "P-3m1", "property": "surface energy and band edges", "of": {"face": "(1 0 -1 1)", "terminations": ["half a plane of O, with Cd at 0.35 Å beneath it as cut", "half a plane of O, with Mg at 0.46 Å, O at 0.91 Å and Mg at 1.36 Å beneath it as cut"]}, "method": {"name": "r²SCAN on a slab, with HSE06 for the band edges that are marked so", "program": "dft", "known_error": "In our tests on ten faces, ionisation energies were on average 0.4 eV off in HSE06 and 0.8 in r²SCAN, and up to 1.1 and 1.7 too low (MgO), and seven faces' affinities 0.3 and 0.4 eV off on average, and up to 0.9 and 1.2; the surface energy is untested."}, "notes": ["The band edges are the crystal's own, and leave out the face's states in the gap, which either side may hold.", "The cut leaves half of one plane on each side, and a face that ends in a whole plane can have very different values.", "The cut breaks 17.9 Mg–O (2.12 to 2.15 Å) and 10.0 Cd–O (2.32 Å) bonds per nm², for the two new faces together.", "The slab's two sides differ, so its energy and stress are their means, and any pair of numbers is in the order of the terminations.", "The slab is bare and stoichiometric. A learned potential (PET-OMat) chose its cut and starting positions, from which r²SCAN relaxed it, with its middle held. A reconstruction may have been missed.", "The remaining notes are on the crystal's structure and ground state.", "The gap in r²SCAN is typically 20 to 30% too narrow, by our tests."], "values": {"mean_surface_energy_J_per_m2": 1.29, "ionisation_energy_eV": [5.54, 5.84], "electron_affinity_eV": [2.81, 3.1], "ionisation_energy_hse06_eV": [6.13, 6.49], "electron_affinity_hse06_eV": [2.48, 2.85], "filled_surface_states_above_valence_top_eV": 0.14, "empty_surface_states_below_conduction_bottom_eV": 0.66, "mean_tensile_surface_stress_averaged_over_directions_N_per_m": 2.0, "outer_atoms_move_out_from_slab_middle_A": [{"O": 0.11}, {"O": 0.1}]}, "structure": {"cell": {"a": 3.08, "c": 7.702}, "sites": [["Mg", "2d", "1/3", "2/3", 0.344], ["Cd", "1a", 0, 0, 0], ["O", "1b", 0, 0, 0.5], ["O", "2d", "1/3", "2/3", 0.8055]], "relaxed_in": "r²SCAN", "starting_structure": "a calculated one from the Open Quantum Materials Database", "slab": {"atoms": 84, "thickness_A": 17.6, "surface_cell": {"a": 6.16, "b": 8.3, "gamma": 79.3}}}, "ground_state": {"method": "r²SCAN", "program": "dft", "energy_above_hull_meV_per_atom": 53, "magnetic_order": "none"}, "notes_on_the_results": {"notes": ["Another cut of this face gives 1.35 J/m²."]}, "run_times": {"this_property": ["The learned potential PET-OMat, first guess at the structure, which DFT may not use (6 atoms): 9 s on 4 vCPUs (Intel Xeon).", "The learned potential PET-OMat, screening and relaxations of candidate slabs, 3 runs (at most 128 atoms): from 40 s (1 face) to 3.3 min (13 faces) on 16 vCPUs (AMD EPYC), summing to 4.7 min.", "r²SCAN relaxation in a fixed cell (30 atoms, 12 k-points, cell with vacuum, 4 steps): 36 s on 4 vCPUs (Intel Xeon Platinum 8488C).", "r²SCAN single point, 2 runs: 5 s (6 atoms, 231 k-points) and 34 s (30 atoms, 21 k-points, cell with vacuum) on 4 vCPUs.", "r²SCAN relaxation in a fixed cell, 7 runs (cell with vacuum): from 12 s (30 atoms, 18 k-points, 4 steps) to 39 s (84 atoms, 6 k-points, 5 steps) on 16 vCPUs (AMD EPYC), summing to 3.0 min.", "r²SCAN single point, 9 runs (cell with vacuum): from 10 s (60 atoms, 4 k-points) to 48 s (84 atoms, 12 k-points) on 16 vCPUs, summing to 3.6 min.", "r²SCAN single point, 5 runs: from 8 s (6 atoms, 189 k-points) to 21 s (30 atoms, 21 k-points, cell with vacuum) on 4 vCPUs (AMD EPYC), summing to 73 s.", "r²SCAN single point with band energies, 4 runs (cell with vacuum): from 23 s (42 atoms, 21 k-points, bands at 28 k-points) to 90 s (84 atoms, 12 k-points, bands at 20 k-points) on 16 vCPUs (AMD EPYC), summing to 3.4 min.", "r²SCAN single point with band energies (6 atoms, 144 k-points, bands at 1 k-point): 5 s on 4 vCPUs (AMD EPYC).", "HSE06 single point with band energies (6 atoms, 144 k-points, bands at 3 k-points): 7 s on 16 vCPUs (AMD EPYC).", "HSE06 single point, 4 runs (cell with vacuum): from 25 s (30 atoms, 8 k-points) to 56 s (60 atoms, 4 k-points) on 16 vCPUs (AMD EPYC), summing to 2.8 min.", "Together these used 4.9 vCPU-hours.", "These runs were for 4 cuts of its faces together."]}}